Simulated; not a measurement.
{"formula": "Ba6SbB3S12", "space_group": "P2_1/c", "property": "formation and cohesive energy", "units": {"formation energy": "eV per atom", "cohesive energy": "eV per atom"}, "notes": ["These energies are for 0 K, without zero-point motion, and without spin–orbit coupling unless their method names it.", "The starting structure is a measured one from the Crystallography Open Database, with 88 atoms in the primitive cell.", "A method without structure_from relaxed the crystal itself. Its time sums all of its runs on this crystal, with any search of magnetic orders. A method with structure_from starts from that ground state, whose runs its time leaves out, and so does one with relaxed_again_from, which then relaxes the crystal by its own method. Runs on elements and free atoms, which many crystals share, are mostly left out too. Machines differ, so like runs' times can differ severalfold. K-points are counted before symmetry."], "calculated": {"the local density approximation": [{"method": "LDA", "program": "our DFT code", "notes": ["Its PAW files were made for PBE, and in tests two programs' LDA formation energies typically differed by 0.01 eV per atom, and by 0.02 in oxides."], "values": {"formation energy": -1.485}, "vCPU_hours": 1.8, "longest_run": "Our DFT code, LDA single point with band energies (88 atoms, 6 k-points, bands at 50 k-points): 98 s on 16 vCPUs (AMD EPYC)"}], "GGAs": [{"method": "BLYP", "program": "our DFT code", "caution": "Some of these results are doubtful; see the notes after them.", "values": {"formation energy": -1.494}, "vCPU_hours": 2.0, "longest_run": "Our DFT code, BLYP single point with band energies (88 atoms, 6 k-points, bands at 48 k-points): 2.1 min on 16 vCPUs (AMD EPYC)", "notes_on_the_results": {"notes": ["Its relaxation moved far from the starting structure, so its bonding may differ from the real crystal's."]}}, {"method": "PBE", "program": "VASP 6.6.1", "values": {"formation energy": -1.422}}, {"method": "PBE", "program": "our DFT code", "values": {"formation energy": -1.426}, "vCPU_hours": 1.8, "longest_run": "Our DFT code, PBE single point with band energies (88 atoms, 6 k-points, bands at 48 k-points): 2.0 min on 16 vCPUs (Intel Xeon)"}, {"method": "PBEsol", "program": "our DFT code", "values": {"formation energy": -1.449}, "vCPU_hours": 1.8, "longest_run": "Our DFT code, PBEsol single point with band energies (88 atoms, 6 k-points, bands at 56 k-points): 98 s on 16 vCPUs (AMD EPYC)"}, {"method": "PBEsol", "program": "VASP 6.6.1", "values": {"formation energy": -1.445}}, {"method": "revPBE", "program": "our DFT code", "caution": "Some of these results are doubtful; see the notes after them.", "values": {"formation energy": -1.375}, "vCPU_hours": 1.9, "longest_run": "Our DFT code, revPBE single point with band energies (88 atoms, 6 k-points, bands at 48 k-points): 2.5 min on 16 vCPUs (AMD EPYC)", "notes_on_the_results": {"notes": ["Its relaxation moved far from the starting structure, so its bonding may differ from the real crystal's."]}}, {"method": "RPBE", "program": "our DFT code", "caution": "Some of these results are doubtful; see the notes after them.", "values": {"formation energy": -1.372}, "vCPU_hours": 1.9, "longest_run": "Our DFT code, RPBE single point with band energies (88 atoms, 6 k-points, bands at 48 k-points): 2.4 min on 16 vCPUs (Intel Xeon)", "notes_on_the_results": {"notes": ["Its relaxation moved far from the starting structure, so its bonding may differ from the real crystal's."]}}], "GGAs with dispersion forces": [{"method": "BEEF-vdW", "program": "VASP 6.6.1", "values": {"formation energy": -1.496}}, {"method": "optB86b-vdW", "program": "VASP 6.6.1", "values": {"formation energy": -1.526}}, {"method": "optB88-vdW", "program": "VASP 6.6.1", "values": {"formation energy": -1.569}}, {"method": "PBE+D3", "program": "our DFT code", "values": {"formation energy": -1.493}, "vCPU_hours": 1.8, "longest_run": "Our DFT code, PBE+D3 single point with band energies (88 atoms, 6 k-points, bands at 35 k-points): 1.9 min on 16 vCPUs (AMD EPYC)"}, {"method": "rev-vdW-DF2", "program": "VASP 6.6.1", "values": {"formation energy": -1.517}}, {"method": "revPBE+D3", "program": "our DFT code", "values": {"formation energy": -1.509}, "vCPU_hours": 1.9, "longest_run": "Our DFT code, revPBE+D3 single point with band energies (88 atoms, 6 k-points, bands at 35 k-points): 1.9 min on 16 vCPUs (AMD EPYC)"}, {"method": "rVV10", "program": "VASP 6.6.1", "values": {"formation energy": -1.516}}, {"method": "vdW-DF-cx", "program": "VASP 6.6.1", "values": {"formation energy": -1.513}}, {"method": "vdW-DF2", "program": "VASP 6.6.1", "values": {"formation energy": -1.604}}, {"method": "vdW-DF3-opt2", "program": "VASP 6.6.1", "values": {"formation energy": -1.519}}], "meta-GGAs": [{"method": "LAK", "program": "VASP 6.6.1", "values": {"formation energy": -1.649}}, {"method": "MS2", "program": "VASP 6.6.1", "values": {"formation energy": -1.561}}, {"method": "r²SCAN", "program": "our DFT code", "values": {"formation energy": -1.644, "cohesive energy": 4.77}, "vCPU_hours": 2.0, "longest_run": "Our DFT code, r²SCAN single point with band energies (88 atoms, 6 k-points, bands at 49 k-points): 2.0 min on 16 vCPUs (AMD EPYC)"}, {"method": "r²SCAN", "program": "VASP 6.6.1", "values": {"formation energy": -1.646, "cohesive energy": 4.75}}, {"method": "r²SCAN+D3", "program": "our DFT code", "values": {"formation energy": -1.667}, "vCPU_hours": 2.1, "longest_run": "Our DFT code, r²SCAN+D3 single point with band energies (88 atoms, 6 k-points, bands at 27 k-points): 99 s on 16 vCPUs (Intel Xeon)"}, {"method": "r²SCAN+D4", "program": "our DFT code", "values": {"formation energy": -1.653}, "vCPU_hours": 2.1, "longest_run": "Our DFT code, r²SCAN+D4 single point with band energies (88 atoms, 6 k-points, bands at 42 k-points): 2.3 min on 16 vCPUs (AMD EPYC)"}, {"method": "r²SCAN+rVV10", "program": "our DFT code", "values": {"formation energy": -1.664, "cohesive energy": 4.94}, "vCPU_hours": 2.9, "longest_run": "Our DFT code, r²SCAN+rVV10 single point with band energies (88 atoms, 6 k-points, bands at 42 k-points): 4.5 min on 16 vCPUs (AMD EPYC)"}, {"method": "r²SCAN-L", "program": "VASP 6.6.1", "notes": ["In our tests this functional took one or more elements, which it isn't run on, to energies that seem too low by over 0.1 eV per atom. A compound could do the same."], "values": {"formation energy": -1.602}}, {"method": "SCAN", "program": "VASP 6.6.1", "values": {"formation energy": -1.647}}, {"method": "r²SCAN+rVV10, corrected for spin–orbit coupling", "program": "our DFT code", "structure_from": "r²SCAN+rVV10", "spin_orbit_shift_from": {"formation energy": "r²SCAN+rVV10+SOC in our DFT code"}, "values": {"formation energy": -1.663}, "vCPU_hours": 0.78, "longest_run": "Our DFT code, r²SCAN+rVV10+SOC single point with band energies (88 atoms, 6 k-points, bands at 14 k-points): 2.9 min on 16 vCPUs (AMD EPYC)"}, {"method": "r²SCAN, corrected for spin–orbit coupling", "program": "our DFT code", "structure_from": "r²SCAN", "spin_orbit_shift_from": {"formation energy": "r²SCAN+SOC in our DFT code"}, "values": {"formation energy": -1.643}, "vCPU_hours": 0.99, "longest_run": "Our DFT code, r²SCAN+SOC single point with band energies (88 atoms, 4 k-points, bands at 16 k-points): 3.7 min on 16 vCPUs (AMD EPYC)"}], "hybrid functionals": [{"method": "HSE06", "program": "our DFT code", "values": {"formation energy": -1.552}, "vCPU_hours": 6.8, "longest_run": "Our DFT code, HSE06 relaxation (88 atoms, 4 k-points, 7 steps): 4.1 min on 32 vCPUs (AMD EPYC)"}, {"method": "HSE06+D3", "program": "our DFT code", "values": {"formation energy": -1.654}, "vCPU_hours": 7.7, "longest_run": "Our DFT code, HSE06 single point with band energies (88 atoms, 3 k-points, bands at 3 k-points): 6.2 min on 32 vCPUs (Intel Xeon)"}, {"method": "HSEsol", "program": "our DFT code", "values": {"formation energy": -1.579}, "vCPU_hours": 85, "longest_run": "Our DFT code, HSEsol single point with band energies (88 atoms, 3 k-points, bands at 3 k-points): 1.7 h on 32 vCPUs (AMD EPYC)"}, {"method": "PBE0", "program": "our DFT code", "values": {"formation energy": -1.573}, "vCPU_hours": 6.7, "longest_run": "Our DFT code, PBE0 relaxation (88 atoms, 4 k-points, 7 steps): 6.3 min on 32 vCPUs (AMD EPYC)"}, {"method": "r²SCAN0", "program": "our DFT code", "values": {"formation energy": -1.71}, "vCPU_hours": 7.0, "longest_run": "Our DFT code, r²SCAN0 relaxation (88 atoms, 4 k-points, 7 steps): 6.4 min on 32 vCPUs (AMD EPYC)"}, {"method": "r²SCANh", "program": "our DFT code", "values": {"formation energy": -1.672}, "vCPU_hours": 7.0, "longest_run": "Our DFT code, r²SCANh single point with band energies (88 atoms, 3 k-points, bands at 3 k-points): 4.8 min on 32 vCPUs (AMD EPYC)"}, {"method": "HSE06, corrected for spin–orbit coupling", "program": "our DFT code", "structure_from": "HSE06", "spin_orbit_shift_from": {"formation energy": "r²SCAN+SOC in our DFT code"}, "values": {"formation energy": -1.552}, "vCPU_hours": 11, "longest_run": "Our DFT code, HSE06+SOC single point with band energies (88 atoms, 3 k-points, bands at 3 k-points): 20 min on 32 vCPUs (AMD EPYC)"}]}, "without_a_value": [{"methods": ["B3LYP in our DFT code"], "why": "It ran, and gave no value of this that we count. Its report says: Elemental Sb couldn't be calculated in B3LYP, so there is no formation energy."}, {"methods": ["HSE06 in VASP"], "why": "It gave no result. The cell is over our size limit for HSE06 in VASP, which counts its volume, electrons and k-points."}, {"methods": ["AM05 in VASP"], "why": "It ran, and gave no value of this that we count. Its report says: Elemental S couldn't be calculated in AM05, so there is no formation energy."}, {"methods": ["r²SCAN in ABINIT"], "why": "It gave no result. The electrons did not reach self-consistency."}, {"methods": ["revTPSS in VASP"], "why": "It gave no result. It was stopped before it finished."}, {"methods": ["OFR2 in VASP"], "why": "Our set-up doesn't run it."}]}